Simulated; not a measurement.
{"material": "amorphous Ti₀.₇Sc₀.₃O₁.₅₉N₀.₁₈ on monolayer MoS₂", "family": "amorphous insulators on monolayer channels", "design": {"channel": "MoS2", "host": "Ti", "guest": "Sc", "share": 0.3, "nitrogen": 0.1}, "what": "one periodic stack of amorphous Ti₀.₇Sc₀.₃O₁.₅₉N₀.₁₈ and monolayer MoS₂, with two interfaces", "formula": "Mo12Sc13Ti30H8N9O70S24", "method": "A stack is periodic, with one perfect trigonal prismatic sheet of 12 formula units between the two faces of a film of the insulator. The film was melted and quenched alone by the learned potential PET-MAD, with every mass set to 25 u, and four hydrogens on each face, which extra anions balance (two H₂O in an oxide). Restraints kept it within 21 Å, the anions apart, and each hydrogen on an anion near its face. That potential, with D3's dispersion, laid the sheet on the film and set the stack's height. Then r²SCAN+rVV10 relaxed its atoms for up to about eight steps at Γ, and r²SCAN at one other k-point lined up the sheet and the film's middle by the potentials at their atoms. The insulator's edges are medians over 6 cells of the glass alone, which PET-MAD quenched and r²SCAN relaxed. They are from PBE0 with 1/ε∞ of exact exchange, in one snapshot of PET-MAD's zero-point and 300 K vibrations. The sheet is cut from the 2H crystal, as r²SCAN+rVV10 relaxes that. Its edges are the free sheet's in HSE06, each moved as spin–orbit coupling moves r²SCAN's. The code is our DFT code, but for the crystal, the spin–orbit shifts and the glass's ε∞, which are VASP's.", "check_against_measurements": {"summary": "This method failed its check, against 20 barriers for holes by photoemission on MoS₂ and WS₂ of one or more layers. A change of insulator was 1.31 eV off (root mean square), where 0.5 was allowed and predicting no change gives 1.28. The values were 1.0 eV off, and the worst, one each of TiO₂ and ZnO, 2.5 eV. Three changes of channel on silica were 0.95 eV off, against 0.57. Six conduction edges by internal photoemission were from 0.4 eV too low to 1.4 eV too high. These figures are from before hydrogen was tethered to the anions in the melt. The channel's gap, which the barrier for electrons subtracts, is unchecked, as are the density, the permittivity and the bonds.", "properties": {}}, "caveats": ["The barriers rest on the dipoles of the film's faces, which the potential and the assumed amount of hydrogen set, and the standard errors leave that out. The potential feels no long-range field, and nothing keeps a film unpolarised. So a stack's barriers are for the film's middle, between faces whose own can differ by 2 eV. An insulator that is grown on a sheet may meet it quite differently, and its screening of the sheet's gap isn't included.", "A stack has a gap if r²SCAN gives it over 0.3 eV at its one k-point. The others are averaged in, and the mean is unsound if they are the majority.", "By our own rule, a cell is partly crystallised if its cations' strongest Bragg peak is over half a perfect crystal's. Glassy ones have 0.15 to 0.4 of it, and some lie between.", "The hybrid's gaps of these glasses can miss those of real films by about 2 eV either way. Silica's is 9.9 eV against a measured 8.9 (Afanas'ev and Stesmans, 2000).", "The quick quench leaves defects in some films, such as molecules of water, or silicon with under four anions."], "against_photoemission": "This very pair wasn't compared. In the check's TiO₂ on monolayer MoS₂, the barrier for holes is within 0.1 eV of one group's measured value. In the check's TiO₂ on multilayer MoS₂, the barrier for holes is 2.49 eV above one group's measured value. Those two groups' measurements conflict by about 2.5 eV, once the calculated change with thickness is allowed for. Nitrogen moves the valence edge, and this design may miss by another amount.", "this_stack": {"electron_barrier_ev": 1.048, "hole_barrier_ev": 0.968, "r2scan_gap_at_one_k_point_ev": 1.841}, "mean_of_all_stacks": {"electron_barrier_ev": 0.881, "hole_barrier_ev": 1.134, "percent_with_a_gap": 100.0}, "partly_crystallised": false, "strongest_bragg_peak_of_the_cations": 0.257, "closest_pair_across_without_hydrogen": {"atoms": "S–O", "angstrom": 3.07}, "hydrogens_on_no_anion": 0, "oxygens_with_two_or_more_hydrogens": 0, "quench_ps": 14.7, "structure_from_learned_potential": {"lattice_angstrom": [[11.0, 0.0, 0.0], [-5.5, 9.526, 0.0], [0.0, 0.0, 25.569]], "sites_fractional": [["Mo", 0.1663, 0.6576, 0.0654], ["S", 0.8328, 0.3247, 0.003], ["S", 0.833, 0.3233, 0.1215], ["Mo", 0.3316, 0.991, 0.0651], ["S", 0.0013, 0.6591, 0.0047], ["S", 0.9976, 0.6568, 0.1257], ["Mo", 0.1655, 0.1575, 0.0646], ["S", 0.8322, 0.8253, 0.0043], ["S", 0.8321, 0.8264, 0.1258], ["Mo", 0.3321, 0.4911, 0.0649], ["S", 0.9995, 0.1566, 0.0033], ["S", 0.9993, 0.1587, 0.1251], ["Mo", 0.4986, 0.8247, 0.0651], ["S", 0.1677, 0.4929, 0.0037], ["S", 0.1652, 0.49, 0.1255], ["Mo", 0.4983, 0.3242, 0.0645], ["S", 0.1651, 0.9905, 0.0041], ["S", 0.1655, 0.9919, 0.1259], ["Mo", 0.6655, 0.6586, 0.065], ["S", 0.332, 0.3247, 0.0039], ["S", 0.3323, 0.3244, 0.1255], ["Mo", 0.8322, 0.9919, 0.0646], ["S", 0.4988, 0.6585, 0.0043], ["S", 0.4984, 0.6581, 0.1258], ["Mo", 0.6632, 0.1556, 0.0634], ["S", 0.3321, 0.8245, 0.0046], ["S", 0.3323, 0.825, 0.1262], ["Mo", 0.8324, 0.4924, 0.0639], ["S", 0.4965, 0.1573, 0.0035], ["S", 0.4995, 0.1587, 0.1252], ["Mo", 0.9989, 0.8249, 0.0652], ["S", 0.6651, 0.4922, 0.0037], ["S", 0.6655, 0.4906, 0.1252], ["Mo", 0.0019, 0.3244, 0.0635], ["S", 0.6646, 0.9891, 0.0035], ["S", 0.6657, 0.9924, 0.1254], ["O", 0.6581, 0.991, 0.7568], ["O", 0.7456, 0.723, 0.54], ["O", 0.9245, 0.7363, 0.9018], ["O", 0.6166, 0.1748, 0.3257], ["O", 0.7924, 0.9782, 0.5359], ["O", 0.6447, 0.4432, 0.2937], ["N", 0.0761, 0.6889, 0.2582], ["Ti", 0.551, 0.1666, 0.4738], ["O", 0.7472, 0.438, 0.4039], ["Ti", 0.8794, 0.3518, 0.6324], ["Ti", 0.9258, 0.5315, 0.3829], ["O", 0.0308, 0.7237, 0.5505], ["Ti", 0.2607, 0.0235, 0.3996], ["Sc", 0.4384, 0.6522, 0.5015], ["Ti", 0.1287, 0.4043, 0.5556], ["O", 0.8044, 0.7629, 0.7147], ["O", 0.1662, 0.2729, 0.6517], ["Ti", 0.7839, 0.2331, 0.2937], ["Ti", 0.6015, 0.586, 0.6977], ["O", 0.6804, 0.2046, 0.6418], ["N", 0.9688, 0.5072, 0.6735], ["O", 0.8638, 0.9625, 0.42], ["Sc", 0.6275, 0.8798, 0.2872], ["Ti", 0.8013, 0.8531, 0.4841], ["O", 0.4816, 0.9718, 0.69], ["Ti", 0.7397, 0.869, 0.7615], ["Ti", 0.9356, 0.5504, 0.5125], ["O", 0.6147, 0.7923, 0.4634], ["O", 0.1358, 0.0447, 0.7055], ["Ti", 0.4311, 0.9419, 0.762], ["N", 0.2557, 0.8434, 0.3591], ["Ti", 0.53, 0.1691, 0.5941], ["Ti", 0.2102, 0.7389, 0.4227], ["O", 0.9579, 0.2411, 0.5816], ["O", 0.5362, 0.9003, 0.3494], ["Sc", 0.8228, 0.1823, 0.5132], ["O", 0.6663, 0.9258, 0.6453], ["O", 0.2381, 0.1554, 0.4441], ["Sc", 0.2708, 0.9628, 0.659], ["O", 0.7494, 0.5037, 0.5069], ["O", 0.9286, 0.3796, 0.4726], ["Ti", 0.2982, 0.2319, 0.6186], ["O", 0.2198, 0.4809, 0.4895], ["O", 0.2241, 0.2793, 0.5529], ["O", 0.7541, 0.8057, 0.3304], ["O", 0.5252, 0.3083, 0.445], ["N", 0.1817, 0.047, 0.5975], ["Sc", 0.3748, 0.2931, 0.5012], ["O", 0.0104, 0.6376, 0.4492], ["O", 0.8995, 0.939, 0.6179], ["O", 0.1172, 0.5387, 0.3957], ["O", 0.8883, 0.2269, 0.6868], ["O", 0.2336, 0.7615, 0.6328], ["O", 0.6669, 0.219, 0.5389], ["Ti", 0.3703, 0.6202, 0.7654], ["O", 0.5736, 0.6834, 0.7563], ["O", 0.5358, 0.6627, 0.2732], ["Sc", 0.4414, 0.8203, 0.6319], ["O", 0.4306, 0.9844, 0.5931], ["O", 0.9341, 0.6736, 0.7923], ["O", 0.5026, 0.5082, 0.4888], ["Sc", 0.886, 0.6118, 0.7193], ["O", 0.5711, 0.5221, 0.3767], ["O", 0.788, 0.6745, 0.2453], ["O", 0.2001, 0.4467, 0.7297], ["Sc", 0.8661, 0.5432, 0.2692], ["N", 0.4235, 0.0978, 0.7976], ["O", 0.2535, 0.9146, 0.7373], ["Ti", 0.0811, 0.3872, 0.4381], ["O", 0.8139, 0.8612, 0.8215], ["O", 0.0105, 0.9597, 0.5018], ["Ti", 0.8897, 0.8219, 0.3762], ["O", 0.3538, 0.4913, 0.8176], ["Ti", 0.6448, 0.523, 0.4411], ["O", 0.8973, 0.407, 0.3271], ["Sc", 0.0205, 0.0901, 0.562], ["O", 0.4507, 0.0347, 0.425], ["O", 0.2724, 0.971, 0.2692], ["O", 0.0101, 0.7724, 0.6638], ["O", 0.52, 0.766, 0.5676], ["O", 0.4941, 0.3462, 0.5746], ["O", 0.2696, 0.5262, 0.5958], ["O", 0.6867, 0.1028, 0.4559], ["O", 0.7993, 0.3399, 0.2339], ["N", 0.0783, 0.9634, 0.3694], ["O", 0.8014, 0.7082, 0.4373], ["O", 0.3996, 0.1197, 0.5188], ["Ti", 0.7028, 0.0722, 0.6885], ["O", 0.4267, 0.4354, 0.6735], ["Ti", 0.7048, 0.8254, 0.5908], ["Ti", 0.9463, 0.8032, 0.8354], ["O", 0.3644, 0.752, 0.4541], ["O", 0.6523, 0.6485, 0.6267], ["Ti", 0.0503, 0.6479, 0.6199], ["O", 0.6777, 0.4898, 0.7174], ["N", 0.0067, 0.4851, 0.5714], ["O", 0.2041, 0.8843, 0.4572], ["O", 0.4061, 0.6664, 0.6856], ["O", 0.8939, 0.0152, 0.7243], ["O", 0.3785, 0.1382, 0.3478], ["Ti", 0.2896, 0.4813, 0.6666], ["O", 0.0171, 0.2042, 0.4842], ["Ti", 0.6681, 0.5224, 0.5727], ["Sc", 0.5552, 0.9171, 0.4249], ["Sc", 0.0734, 0.2175, 0.721], ["O", 0.2187, 0.2254, 0.7766], ["O", 0.1173, 0.9585, 0.8264], ["Ti", 0.0525, 0.1087, 0.427], ["Ti", 0.4399, 0.992, 0.3158], ["O", 0.4143, 0.1745, 0.6511], ["O", 0.7777, 0.4842, 0.6073], ["Sc", 0.1671, 0.9282, 0.5291], ["Ti", 0.6451, 0.616, 0.3048], ["Ti", 0.1164, 0.8226, 0.3101], ["O", 0.7963, 0.0839, 0.2822], ["Ti", 0.9617, 0.9117, 0.6794], ["O", 0.0795, 0.2599, 0.3897], ["O", 0.4966, 0.948, 0.2582], ["Sc", 0.5621, 0.3204, 0.3553], ["N", 0.925, 0.6756, 0.3421], ["Ti", 0.2421, 0.0575, 0.7761], ["N", 0.3705, 0.7687, 0.7903], ["H", 0.2833, 0.9443, 0.2344], ["H", 0.7968, 0.3129, 0.1974], ["H", 0.1426, 0.6949, 0.2294], ["H", 0.7412, 0.659, 0.212], ["H", 0.4224, 0.5255, 0.8451], ["H", 0.4923, 0.1725, 0.8223], ["H", 0.2738, 0.3151, 0.7955], ["H", 0.9084, 0.644, 0.9094]]}, "structure_after_r2scan": {"lattice_angstrom": [[11.0, 0.0, 0.0], [-5.5, 9.526, 0.0], [0.0, 0.0, 25.569]], "sites_fractional": [["Mo", 0.069, 0.5569, 0.0675], ["S", 0.7351, 0.2233, 0.0059], ["S", 0.7339, 0.2214, 0.1269], ["Mo", 0.235, 0.8903, 0.0674], ["S", 0.9024, 0.5572, 0.0065], ["S", 0.9017, 0.5582, 0.1281], ["Mo", 0.0692, 0.0573, 0.0672], ["S", 0.7356, 0.7237, 0.0056], ["S", 0.7348, 0.725, 0.1276], ["Mo", 0.2357, 0.3905, 0.0673], ["S", 0.9032, 0.0577, 0.0057], ["S", 0.902, 0.0569, 0.128], ["Mo", 0.4024, 0.7234, 0.067], ["S", 0.0694, 0.391, 0.0061], ["S", 0.0689, 0.39, 0.1285], ["Mo", 0.4024, 0.2237, 0.0673], ["S", 0.0693, 0.8911, 0.0062], ["S", 0.0684, 0.8907, 0.1285], ["Mo", 0.5689, 0.5571, 0.067], ["S", 0.236, 0.2239, 0.0062], ["S", 0.2358, 0.2238, 0.1284], ["Mo", 0.7355, 0.8908, 0.0664], ["S", 0.4022, 0.5567, 0.0059], ["S", 0.4025, 0.5571, 0.1283], ["Mo", 0.5673, 0.0554, 0.0667], ["S", 0.235, 0.7236, 0.0063], ["S", 0.2364, 0.7238, 0.1283], ["Mo", 0.735, 0.3904, 0.067], ["S", 0.4009, 0.0565, 0.006], ["S", 0.402, 0.0566, 0.1284], ["Mo", 0.9022, 0.7247, 0.067], ["S", 0.5687, 0.3903, 0.006], ["S", 0.5691, 0.3907, 0.1284], ["Mo", 0.9028, 0.2238, 0.0669], ["S", 0.568, 0.8896, 0.0055], ["S", 0.5692, 0.8899, 0.128], ["O", 0.6771, 0.0047, 0.7547], ["O", 0.773, 0.757, 0.5381], ["O", 0.9336, 0.7362, 0.9017], ["O", 0.6534, 0.214, 0.3236], ["O", 0.8211, 0.0116, 0.536], ["O", 0.6812, 0.4811, 0.2903], ["N", 0.1079, 0.726, 0.2554], ["Ti", 0.5832, 0.2045, 0.4722], ["O", 0.7752, 0.4703, 0.4006], ["Ti", 0.9099, 0.3642, 0.6326], ["Ti", 0.9569, 0.5636, 0.3825], ["O", 0.0652, 0.755, 0.5472], ["Ti", 0.2931, 0.0632, 0.3981], ["Sc", 0.4696, 0.689, 0.4987], ["Ti", 0.158, 0.4336, 0.5537], ["O", 0.8224, 0.7787, 0.7136], ["O", 0.1881, 0.2917, 0.6522], ["Ti", 0.8213, 0.2677, 0.2931], ["Ti", 0.6243, 0.6061, 0.6941], ["O", 0.7096, 0.2351, 0.6397], ["N", 0.9956, 0.5248, 0.6715], ["O", 0.8998, 0.9979, 0.4181], ["Sc", 0.6613, 0.9173, 0.2864], ["Ti", 0.8333, 0.888, 0.4824], ["O", 0.501, 0.9975, 0.689], ["Ti", 0.7597, 0.8819, 0.761], ["Ti", 0.9607, 0.5812, 0.5117], ["O", 0.6468, 0.8312, 0.4615], ["O", 0.1634, 0.0614, 0.7048], ["Ti", 0.4481, 0.9534, 0.7625], ["N", 0.292, 0.8781, 0.3573], ["Ti", 0.5563, 0.1985, 0.5919], ["Ti", 0.2393, 0.7749, 0.4216], ["O", 0.9887, 0.2685, 0.5825], ["O", 0.57, 0.9389, 0.3482], ["Sc", 0.853, 0.2183, 0.5121], ["O", 0.6849, 0.9467, 0.6462], ["O", 0.2677, 0.191, 0.4427], ["Sc", 0.2963, 0.9903, 0.6584], ["O", 0.7752, 0.5364, 0.503], ["O", 0.9549, 0.4122, 0.4673], ["Ti", 0.3268, 0.2624, 0.618], ["O", 0.2507, 0.5165, 0.4891], ["O", 0.2545, 0.3104, 0.5529], ["O", 0.7942, 0.8427, 0.3255], ["O", 0.5535, 0.3435, 0.4426], ["N", 0.2103, 0.0759, 0.5967], ["Sc", 0.4072, 0.3302, 0.5007], ["O", 0.0405, 0.6709, 0.4479], ["O", 0.9231, 0.9638, 0.6196], ["O", 0.1539, 0.5777, 0.3941], ["O", 0.9067, 0.2353, 0.6866], ["O", 0.2531, 0.7914, 0.6287], ["O", 0.6985, 0.2558, 0.5374], ["Ti", 0.391, 0.636, 0.7671], ["O", 0.5902, 0.6976, 0.7526], ["O", 0.571, 0.703, 0.2705], ["Sc", 0.4575, 0.8407, 0.6307], ["O", 0.4592, 0.0136, 0.5912], ["O", 0.9461, 0.6797, 0.7912], ["O", 0.5317, 0.5432, 0.4857], ["Sc", 0.9063, 0.6265, 0.7169], ["O", 0.6068, 0.5619, 0.3725], ["O", 0.8219, 0.7019, 0.2424], ["O", 0.2175, 0.4579, 0.7316], ["Sc", 0.9011, 0.5749, 0.2669], ["N", 0.4372, 0.1014, 0.8008], ["O", 0.2743, 0.9277, 0.7364], ["Ti", 0.1121, 0.4259, 0.4364], ["O", 0.8236, 0.8619, 0.8219], ["O", 0.04, 0.9951, 0.5018], ["Ti", 0.9241, 0.8562, 0.374], ["O", 0.3691, 0.5068, 0.82], ["Ti", 0.6748, 0.5573, 0.4382], ["O", 0.9346, 0.4416, 0.3256], ["Sc", 0.0478, 0.1178, 0.5649], ["O", 0.4821, 0.0724, 0.4233], ["O", 0.3067, 0.0073, 0.2683], ["O", 0.031, 0.7904, 0.6642], ["O", 0.5436, 0.7965, 0.5662], ["O", 0.5284, 0.381, 0.5734], ["O", 0.2873, 0.5531, 0.5974], ["O", 0.7176, 0.1382, 0.4551], ["O", 0.8379, 0.3734, 0.2319], ["N", 0.113, 0.9936, 0.3648], ["O", 0.832, 0.744, 0.4358], ["O", 0.4321, 0.1556, 0.5177], ["Ti", 0.714, 0.0915, 0.6884], ["O", 0.4464, 0.4633, 0.6709], ["Ti", 0.7297, 0.8591, 0.5893], ["Ti", 0.9568, 0.8058, 0.8354], ["O", 0.3938, 0.79, 0.4536], ["O", 0.6709, 0.6782, 0.6242], ["Ti", 0.0676, 0.6675, 0.6172], ["O", 0.7003, 0.5056, 0.7091], ["N", 0.0251, 0.5042, 0.5677], ["O", 0.2325, 0.9221, 0.4546], ["O", 0.4101, 0.6882, 0.6873], ["O", 0.9257, 0.0289, 0.7302], ["O", 0.4128, 0.1735, 0.3456], ["Ti", 0.3038, 0.503, 0.6678], ["O", 0.0497, 0.2428, 0.4853], ["Ti", 0.7, 0.564, 0.5694], ["Sc", 0.5838, 0.954, 0.424], ["Sc", 0.0987, 0.2335, 0.7224], ["O", 0.238, 0.2352, 0.779], ["O", 0.1288, 0.9623, 0.8261], ["Ti", 0.0817, 0.1481, 0.4298], ["Ti", 0.4749, 0.0306, 0.3139], ["O", 0.4424, 0.203, 0.6497], ["O", 0.8321, 0.5568, 0.6017], ["Sc", 0.1983, 0.96, 0.5284], ["Ti", 0.6801, 0.653, 0.3008], ["Ti", 0.1521, 0.8567, 0.3102], ["O", 0.834, 0.1176, 0.2839], ["Ti", 0.984, 0.9296, 0.6804], ["O", 0.1067, 0.2944, 0.3899], ["O", 0.5339, 0.9879, 0.2563], ["Sc", 0.5957, 0.3582, 0.3519], ["N", 0.961, 0.7086, 0.342], ["Ti", 0.2559, 0.0635, 0.7772], ["N", 0.3939, 0.7844, 0.794], ["H", 0.3128, 0.9767, 0.2335], ["H", 0.7878, 0.328, 0.2001], ["H", 0.1839, 0.7187, 0.2354], ["H", 0.8655, 0.7914, 0.225], ["H", 0.3944, 0.5372, 0.8555], ["H", 0.4687, 0.1327, 0.8383], ["H", 0.2914, 0.3231, 0.7988], ["H", 0.918, 0.6435, 0.9089]]}, "definitions": "The barrier for holes is the channel's valence edge less the insulator's, and that for electrons is the insulator's conduction edge less the channel's. By our own rule, the glass's valence edge passes over one filled level for every 20 anions, which in oxides usually puts it 0.2 to 0.7 eV under the highest, and with nitrogen can put it further. Its conduction edge passes over up to as many empty levels that are spread over fewer than ten atoms.", "run_times": ["r²SCAN and HSE06 on the channel in our DFT code, 2 runs (3 to 12 atoms): 8 to 30 s each on 16 vCPUs (AMD EPYC, Intel Xeon).", "melt, quench and vibrations of the glass with PET-MAD, 6 runs (102 atoms): 2,116 to 2,300 s each on 4 vCPUs (AMD EPYC).", "r²SCAN relaxation of the glass in our DFT code, 6 runs (102 atoms): 143 to 603 s each on 16 vCPUs (AMD EPYC, Intel Xeon).", "levels of the glass in our DFT code, once with HSE06 and twice with dielectric-dependent PBE0, 6 runs (102 atoms): 251 to 407 s each on 16 vCPUs (AMD EPYC, Intel Xeon).", "melt and quench of the film with PET-MAD, 16 runs (130 atoms): 1,699 to 2,487 s each on 4 vCPUs (AMD EPYC).", "relaxation of the sheet on the film with PET-MAD and D3, 16 runs (166 atoms): 475 to 849 s each on 4 vCPUs (AMD EPYC).", "r²SCAN+rVV10 relaxation of the stack in our DFT code, 16 runs (166 atoms): 68 to 219 s each on 16 vCPUs (AMD EPYC, Intel Xeon)."]}